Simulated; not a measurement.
{"formula": "Pd3Ag2Au", "space_group": "P2_1/m", "property": "electric field gradients and quadrupole couplings", "method": {"name": "r²SCAN", "program": "our DFT code", "known_error": "These runs use's own PAW data, which differ from the ground state's."}, "notes": ["The gradients are for atoms at rest. Vzz is the tensor's principal value of largest size. A coupling is the size of eQVzz/h, for the isotope's tabulated quadrupole moment Q (Stone, IAEA, INDC(NDS)-0833, 2021). A site's number counts its element's sites in the structure's order.", "Spin–orbit coupling is left out, which can move the gradients at and beside Au. In our tests it moved some heavy elements' by next to nothing, and Bi's in Bi₂Se₃ by over half."], "caution": "Some of these results are doubtful; see the notes after them.", "values": {"sites": {"Pd1": {"Vzz_1e21_V_per_m2": -1.44, "asymmetry": 0.58, "isotope": "105Pd", "quadrupole_coupling_size_MHz": 22.9, "highest_NQR_line_MHz": 6.49}, "Pd2": {"Vzz_1e21_V_per_m2": -1.32, "asymmetry": 0.42, "isotope": "105Pd", "quadrupole_coupling_size_MHz": 21.0, "highest_NQR_line_MHz": 6.11}, "Pd3": {"Vzz_1e21_V_per_m2": -2.06, "asymmetry": 0.17, "isotope": "105Pd", "quadrupole_coupling_size_MHz": 32.9, "highest_NQR_line_MHz": 9.8}, "Ag1": {"Vzz_1e21_V_per_m2": -0.87, "asymmetry": 0.06}, "Ag2": {"Vzz_1e21_V_per_m2": -1.02, "asymmetry": 0.18}, "Au": {"Vzz_1e21_V_per_m2": -3.95, "asymmetry": 0.41, "Vzz_axis": "at 32° to its shortest bond (to Pd)", "isotope": "197Au", "quadrupole_coupling_size_MHz": 52.3, "highest_NQR_line_MHz": 26.9}}}, "structure": {"cell": {"a": 5.647, "b": 4.015, "c": 8.498, "beta": 90.5}, "sites": [["Pd", "2e", 0.1214, 0.25, 0.0825], ["Pd", "2e", 0.1253, 0.25, 0.7519], ["Pd", "2e", 0.6242, 0.25, 0.4165], ["Ag", "2e", 0.1231, 0.25, 0.4168], ["Ag", "2e", 0.6279, 0.25, 0.0846], ["Au", "2e", 0.6261, 0.25, 0.7485]], "relaxed_in": "r²SCAN", "starting_structure": "a calculated one from the Alexandria database"}, "ground_state": {"method": "r²SCAN", "program": "our DFT code", "energy_above_hull_meV_per_atom": 8, "magnetic_order": "none"}, "notes_on_the_results": {"notes": ["At Au, a coarser mesh of k-points changes the gradient by 11%.", "By Löwdin's projections in our DFT code, Au's d orbitals hold 9.76 electrons, and dxy + dx²−y² − (dxz + dyz)/2 − dz² is +0.01, with z along the axis of Vzz. These counts move charge from anions to cations, so they compare only between sites with like neighbours, and to about 0.03 electron. A positive imbalance makes Vzz more positive, but uneven p orbitals, which aren't counted, often outweigh it.", "The gradient at Pd1, Pd2 and Pd3 is what is left of large parts that cancel. In our repeats of gradients over 0.3 × 10²¹ V/m² that passed our other checks, our DFT code's and VASP's sizes differed by over a quarter at 3 of 36 sites of Pd.", "The gradient at Au is less sure than the known error says. Those of linear gold(I) were 11 to 38% too small, and those of square-planar gold(III) up to 1.9 mm/s off, most of all where the measured one is near zero.", "At Pd1, Pd2, Pd3, Ag1 and Ag2, a coarser mesh of k-points may change the gradient by up to a quarter, or by 0.04 × 10²¹ V/m² where it is small."]}, "run_times": {"this_property": ["Our DFT code, r²SCAN single point with electric field gradients (12 atoms, 972 k-points): 91 s on 16 vCPUs (Intel Xeon).", "Our DFT code, r²SCAN single point with electric field gradients on a coarser k-mesh as a check (12 atoms, 432 k-points): 3.1 min on 4 vCPUs (Intel Xeon).", "Our DFT code, r²SCAN single point (12 atoms, 432 k-points): 39 s on 16 vCPUs (Intel Xeon).", "Together these used 47 vCPU-minutes."]}}